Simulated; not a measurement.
{"formula": "FeRh5Ir2", "space_group": "I4/mmm", "property": "Mössbauer parameters", "of": {"nucleus": "193Ir"}, "method": {"name": "r²SCAN", "program": "dft", "known_error": "These runs use the DFT code's usual PAW data, as the ground state did."}, "notes": ["The hyperfine field rests on the calculated magnetic order, leaves out its orbital and dipolar parts, which can be as large, and isn't given as a value. It has hardly been tested at this nucleus, and may be several times off.", "Spin–orbit coupling is left out, which can move the gradients at and beside Ir. In our tests it moved some heavy elements' by next to nothing, and Bi's in Bi₂Se₃ by over half.", "The gradients are those of the magnetic state, whose order, uneven filling of the orbitals or slight distortion can give a site a gradient or an asymmetry that the structure's symmetry forbids.", "The remaining notes are on the crystal's structure and ground state.", "r²SCAN puts the magnetic metals Cr, Fe and Co too low in energy beside many of their compounds, so one that has been made can seem unstable, most of all where that element is among its competing phases.", "A non-collinear magnetic order, of which none was calculated, may be lower.", "r²SCAN can give a metal moments that are too large, or that the real one lacks, and can choose the wrong order."], "caution": "The crystal's structure or ground state is in some doubt; see the notes after the results.", "structure": {"cell": {"a": 3.798, "c": 15.24}, "sites": [["Fe", "2a", 0, 0, 0], ["Rh", "2b", 0, 0, 0.5], ["Rh", "8g", 0, 0.5, 0.1253], ["Ir", "4e", 0, 0, 0.2508]], "relaxed_in": "r²SCAN", "starting_structure": "a calculated one from the Alexandria database"}, "values": {"sites": {"Ir": {"isomer_shift_mm_per_s": 0.59, "quadrupole_splitting_mm_per_s": 0.22, "Vzz_1e21_V_per_m2": 1.41, "asymmetry": 0.0, "Vzz_axis": "at 46° to its shortest bond (to Rh)", "contact_hyperfine_field_T": null}}}, "ground_state": {"method": "r²SCAN", "program": "dft", "energy_above_hull_meV_per_atom": 30, "magnetic_order": "antiferromagnetic", "kind_of_order_is_decided_in_this_method": false}, "notes_on_the_results": {"notes": ["The parameters are for atoms at rest. Velocities are for the γ ray of 73 keV. The splitting has the sign of eQVzz, for the ground level's tabulated quadrupole moment Q of +751 mb (Stone, IAEA, INDC(NDS)-0833, 2021).", "At Ir, a coarser mesh of k-points changes the quadrupole splitting by 0.02 mm/s.", "At Ir the calculation gives a contact hyperfine field of size 4.3 T.", "By Löwdin's projections in the DFT code, Ir's d orbitals hold 7.83 electrons, and dxy + dx²−y² − (dxz + dyz)/2 − dz² is −0.02, with z along the axis of Vzz. These counts move charge from anions to cations, so they compare only between sites with like neighbours, and to about 0.03 electron. A positive imbalance makes Vzz more positive, but uneven p orbitals, which aren't counted, often outweigh it.", "The isomer shift is against Ir metal, from the density at the nucleus by a straight line that is fitted to the measured shifts of 7 sites. So few sites make the known error itself unsure, and five of them are complex ions, which we calculated in salts of our own choice.", "The remaining notes are on the crystal's structure and ground state.", "The magnetic order is undecided, since the lowest states are too close to rank with confidence."]}, "run_times": {"this_property": ["r²SCAN single point with electric field gradients (16 atoms, 972 k-points, spin-polarised): 3.7 min on 16 vCPUs (Intel Xeon).", "r²SCAN single point with electric field gradients on a coarser k-mesh as a check (16 atoms, 450 k-points, spin-polarised): 99 s on 16 vCPUs (Intel Xeon).", "r²SCAN single point (16 atoms, 400 k-points, spin-polarised): 58 s on 16 vCPUs (AMD EPYC).", "Together these used 1.7 vCPU-hours."]}}